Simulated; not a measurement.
{"formula": "ThCuSi", "space_group": "P-6m2", "property": "electric field gradients and quadrupole couplings", "method": {"name": "r²SCAN", "program": "dft", "known_error": "In our tests on 74 crystals, none a known magnet or with a U, 83 quadrupole couplings lay typically 10% from the measured ones, but small ones can be far off, and in four salts with nearly degenerate d orbitals Fe's Mössbauer splittings were mostly 1.6 to 3 times too large."}, "notes": ["The gradients are for atoms at rest. Vzz is the tensor's principal value of largest size. A coupling is the size of eQVzz/h, for the isotope's tabulated quadrupole moment Q (Stone, IAEA, INDC(NDS)-0833, 2021).", "Spin–orbit coupling is left out, which can move the gradients at and beside Th. In our tests it moved some heavy elements' by next to nothing, and Bi's in Bi₂Se₃ by over half.", "We haven't compared a gradient at Th with measurement, so the known error doesn't cover it.", "The gradients are those of the magnetic state, whose order, uneven filling of the orbitals or slight distortion can give a site a gradient or an asymmetry that the structure's symmetry forbids. Where it makes a site's atoms differ, the largest is given. An NQR line leaves out the hyperfine field of that order, which would split it."], "caution": "Some of these results are doubtful; see the notes after them.", "values": {"sites": {"Th": {"Vzz_1e21_V_per_m2": -6.86, "asymmetry": 0.0, "isotope": "229Th", "quadrupole_coupling_size_MHz": 516, "highest_NQR_line_MHz": 155}, "Cu": {"Vzz_1e21_V_per_m2": 4.65, "asymmetry": 0.0, "Vzz_axis": "along c", "isotope": "63Cu", "quadrupole_coupling_size_MHz": 24.7, "highest_NQR_line_MHz": 12.4}, "Si": {"Vzz_1e21_V_per_m2": -0.12, "asymmetry": 0.0}}}, "structure": {"cell": {"a": 4.104, "c": 4.153}, "sites": [["Th", "1a", 0, 0, 0], ["Cu", "1d", "1/3", "2/3", 0.5], ["Si", "1f", "2/3", "1/3", 0.5]], "relaxed_in": "r²SCAN", "starting_structure": "a calculated one from the Alexandria database"}, "ground_state": {"method": "r²SCAN", "program": "dft", "energy_above_hull_meV_per_atom": 0, "magnetic_order": "ferromagnetic"}, "notes_on_the_results": {"notes": ["By Löwdin's projections, Cu's d orbitals hold 9.64 electrons, and dxy + dx²−y² − (dxz + dyz)/2 − dz² is −0.03, with z along the axis of Vzz. These counts move charge from anions to cations, so they compare only between sites with like neighbours, and to about 0.03 electron. A positive imbalance makes Vzz more positive, but uneven p orbitals, which aren't counted, often outweigh it.", "At Th and Si, a coarser mesh of k-points may change the gradient by up to a quarter, or by 0.04 × 10²¹ V/m² where it is small.", "The remaining notes are on the crystal's structure and ground state.", "DFT often gives a metal weak moments that the real one lacks, so this one's may not be real."]}, "run_times": {"this_property": ["r²SCAN single point with electric field gradients (3 atoms, 27×27×27 k-mesh, spin-polarised): 45 s on 16 vCPUs (AMD EPYC).", "r²SCAN single point with electric field gradients (3 atoms, 20×20×20 k-mesh, spin-polarised): 3.0 min on 4 vCPUs (Intel Xeon).", "r²SCAN single point (3 atoms, 16×16×16 k-mesh, spin-polarised): 2.0 min on 4 vCPUs (Intel Xeon).", "Together these used 32 vCPU-minutes."]}}